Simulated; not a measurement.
{"material": "amorphous SiO₂/largely crystalline HfO₂ with an oxide layer of 50% La and 50% Lu, at 3.6×10¹⁴ cations/cm²", "family": "thinner and thicker dipole layers between amorphous silica and largely crystalline hafnia", "design": {"dopant": "Lu", "codopant": "La", "share": 50, "cations": 4}, "added_cations_1e14_per_cm2": {"La": 1.81, "Lu": 1.81}, "method": "Learned potentials made this structure. NEP89 quenched the two films, and PET-MAD relaxed them, and then, with every mass set to 25 u, melted the middle of the stack at 5000 K, held it at 3200 K for 4.5 ps, cooled it to 1400 K in 9 ps and then to 100 K, and relaxed it. r²SCAN at 500 eV (PAW, Γ point, dipole correction) then relaxed it for up to 12 steps, towards 0.12 eV/Å. Atoms tagged 0 stayed where the potentials put them, and those tagged 2 moved as one body. The undoped stacks' and crystalline oxides' values were calculated beforehand in the DFT code, with the same PAW files. A threshold shift is the vacuum step of a blank, which is the same stack with a layer of HfO₂, less this stack's. The blank's layer has as many cations as this one. What HSE06 adds to the blank is taken from a blank with eight. No cell was tested for whether bonds still join the silica to the hafnia.", "check_against_measurements": "At this dose the method failed its check. With La, Al and Y, mean shifts from the blank were 0.165 V off, where predicting no shift gives 0.166, though the three came out in the measured order. From the stack with no layer, which wasn't the check's zero, they were 0.05 V off. The measured values were interpolated or scaled from other doses, and the other elements and quantities are unchecked at this one. Measured with La alone, in other stacks: −55 mV for each 10¹⁴/cm² (Suarez-Segovia et al., IEEE Electron Device Letters), and −0.35 V from a cap of unknown dose (Sato et al., VLSI Symposium 2008). No measured shift was compared for Lu.", "limits": "There is no silicon channel, gate metal or fixed charge, and the layer was put at the interface by hand. The potentials have no explicit long-range electrostatics. PET-MAD's energies favour large dipoles more than r²SCAN's do, so it probably exaggerates differences between layers. The slab's free faces can set its gap. The melt's height is fixed by an assumed volume for each oxide, which the added thickness mostly repeats.", "note": "This is one small glass. Its step scatters from glass to glass by 0.6 to 1.2 V, depending on the layer, so only the mean of many is a prediction. A state's shares are as the DFT code divides it among the atoms, and another division would give other shares.", "zero_of_the_shifts": "The blank only adds HfO₂ to HfO₂, which should shift nothing, yet its vacuum step lies 0.21 ± 0.05 V from that of the stack with no layer, for an unknown cause. So the zero of these shifts is unsure by about that much, and those from the blank were mostly more negative than the measured ones.", "threshold_shift_of_all_cells_V": {"mean": -0.319, "standard_error": 0.07, "cells": 128, "mean_from_the_stack_with_no_layer": -0.106}, "r2SCAN": {"vacuum_step_hafnia_less_silica_eV": -1.696, "slab_gap_eV": 3.463, "highest_filled_state_shares": {"O": 0.89, "Si": 0.03, "Hf": 0.01, "La": 0.0, "Lu": 0.07}, "lowest_empty_state_shares": {"O": 0.43, "Si": 0.0, "Hf": 0.57, "La": 0.01, "Lu": 0.0}, "threshold_shift_V": 0.058, "largest_force_left_eV_per_angstrom": 0.104, "dopants": {"La": {"effective_coordination_number": 5.2, "oxygen_bond_angstrom": 2.432, "share_of_its_oxygens_on_Si": 0.42, "share_of_its_oxygens_on_Hf": 0.75}, "Lu": {"effective_coordination_number": 4.04, "oxygen_bond_angstrom": 2.121, "share_of_its_oxygens_on_Si": 0.38, "share_of_its_oxygens_on_Hf": 0.62}}, "Si_O_Si_bridges": 43, "oxygens_on_one_Si": 10, "O_O_bonds": 0}, "HSE06_on_that_structure": {"vacuum_step_hafnia_less_silica_eV": -1.844, "slab_gap_eV": 4.6}, "structure_from_the_learned_potentials": {"cell_angstrom": [10.5, 10.5, 28.0], "elements": "O O Si O Si O Si O O O O Si O Si O O Si O O O O O O Si O O O O Si O O O Si Si Si O O Si O O Si O Si O O Si Si O O Si O Si Si O Si Si O O O O O O O O O O O Si O O Si Si O O Hf Hf O O O Hf Hf O O O O Hf Hf O Hf O Hf Hf O O O O O O O Hf Hf O O O O O O O O O Hf Hf O O O Hf Hf O O Hf O Hf O O O O Hf O Hf Hf O Hf Hf O O O O O Hf O Hf O O O O O O O O La Lu La Lu O", "tags": "0000110011101101010100000011000010000101101100111010111101000110010010101112212211121221222121112122111121111221121212222122211122211222121212211111111111", "positions_angstrom": [[2.664, 7.051, 7.48], [5.564, 3.476, 7.951], [6.219, 0.589, 6.981], [2.446, 10.055, 8.891], [7.555, 5.397, 13.27], [5.276, 8.287, 11.658], [6.163, 3.412, 6.451], [1.375, 8.033, 5.447], [7.174, 9.755, 12.997], [6.567, 6.604, 9.996], [9.852, 8.366, 11.663], [8.824, 4.387, 7.269], [4.782, 5.646, 11.787], [4.12, 4.151, 11.813], [7.292, 1.156, 8.093], [0.553, 5.818, 11.293], [5.41, 6.345, 5.957], [3.988, 7.123, 9.804], [6.736, 7.254, 5.648], [0.26, 10.288, 10.121], [0.376, 8.959, 7.698], [8.032, 5.595, 7.949], [9.531, 3.603, 8.509], [0.558, 3.048, 8.531], [3.46, 4.846, 8.53], [6.916, 9.828, 6.247], [4.494, 3.293, 13.105], [8.247, 10.196, 10.309], [0.179, 8.973, 6.1], [4.008, 6.889, 5.263], [3.392, 2.081, 8.551], [5.607, 4.732, 5.633], [1.002, 4.263, 11.336], [7.649, 8.38, 6.439], [3.836, 6.4, 8.407], [9.908, 4.815, 6.128], [5.872, 1.86, 5.984], [9.606, 9.956, 11.225], [5.21, 6.528, 7.556], [1.167, 7.87, 9.87], [8.772, 3.034, 12.085], [7.77, 8.082, 8.049], [5.215, 6.926, 10.86], [9.204, 6.758, 9.801], [9.162, 8.438, 5.801], [3.307, 0.58, 7.929], [7.822, 6.782, 9.0], [8.333, 2.203, 10.753], [10.36, 3.498, 12.208], [0.934, 4.253, 6.023], [2.453, 4.248, 12.062], [4.21, 3.451, 8.815], [7.453, 1.06, 9.809], [8.452, 8.282, 14.656], [1.056, 9.304, 9.117], [7.23, 8.249, 13.555], [0.987, 2.714, 5.401], [4.477, 3.453, 10.413], [1.383, 4.032, 7.552], [1.86, 5.415, 5.389], [4.829, 0.07, 7.677], [1.137, 3.336, 10.005], [5.975, 1.031, 10.399], [2.594, 0.757, 6.474], [7.766, 3.491, 6.469], [9.72, 0.297, 12.579], [0.278, 0.039, 5.594], [2.464, 6.873, 5.86], [7.497, 6.911, 12.672], [0.528, 1.597, 7.783], [10.447, 7.194, 10.692], [1.073, 1.298, 6.253], [4.643, 6.886, 19.113], [10.22, 6.953, 19.085], [8.657, 6.771, 16.002], [2.313, 8.64, 22.316], [0.843, 8.643, 20.923], [9.723, 5.106, 16.764], [8.813, 8.651, 20.715], [2.315, 1.638, 22.315], [6.422, 9.743, 17.538], [1.223, 4.808, 15.022], [8.783, 5.371, 14.405], [1.167, 10.391, 22.737], [7.361, 0.854, 18.175], [2.314, 5.136, 22.313], [10.231, 3.389, 21.2], [1.874, 4.431, 18.235], [7.568, 5.141, 22.3], [3.612, 6.889, 22.686], [4.977, 6.89, 21.21], [9.858, 8.748, 18.182], [3.611, 10.389, 22.691], [4.516, 3.342, 18.97], [5.87, 7.982, 14.423], [4.151, 0.052, 13.569], [8.814, 1.64, 20.718], [9.147, 2.461, 16.478], [0.846, 5.139, 20.917], [4.975, 10.39, 21.213], [3.681, 5.17, 18.488], [4.91, 10.418, 18.978], [2.354, 7.053, 17.882], [10.13, 10.478, 19.157], [3.56, 8.644, 20.73], [3.145, 1.819, 16.748], [8.046, 8.506, 17.534], [0.914, 2.025, 15.089], [10.107, 0.005, 16.776], [6.089, 8.641, 20.917], [4.978, 3.389, 21.21], [0.072, 5.046, 18.533], [9.963, 3.263, 19.08], [6.091, 1.638, 20.923], [10.44, 7.727, 16.502], [10.232, 6.89, 21.199], [4.323, 9.293, 14.998], [8.864, 6.893, 22.668], [6.421, 10.388, 22.735], [7.566, 8.642, 22.302], [8.817, 5.142, 20.715], [5.283, 6.229, 15.415], [1.167, 3.39, 22.737], [8.862, 10.393, 22.678], [3.563, 1.637, 20.729], [2.324, 9.502, 15.566], [9.98, 3.639, 15.117], [3.563, 7.288, 14.871], [7.569, 1.639, 22.306], [10.229, 10.393, 21.203], [3.611, 3.386, 22.686], [1.526, 0.522, 16.393], [9.147, 1.542, 18.293], [6.091, 5.141, 20.916], [6.422, 3.394, 22.731], [1.17, 6.888, 22.731], [4.685, 8.658, 17.067], [8.862, 3.392, 22.671], [3.437, 8.532, 18.594], [3.563, 5.136, 20.73], [3.71, 1.485, 18.625], [0.845, 1.641, 20.921], [6.423, 6.892, 22.73], [2.331, 10.38, 18.305], [6.119, 10.356, 15.753], [6.837, 6.367, 16.595], [6.216, 5.118, 14.129], [4.001, 5.045, 16.466], [8.656, 2.589, 13.691], [8.718, 0.381, 14.568], [1.797, 6.755, 15.834], [2.988, 3.281, 14.755], [5.4, 10.294, 11.927], [7.857, 4.395, 12.053]]}, "structure_after_r2SCAN": {"cell_angstrom": [10.5, 10.5, 28.0], "elements": "O O Si O Si O Si O O O O Si O Si O O Si O O O O O O Si O O O O Si O O O Si Si Si O O Si O O Si O Si O O Si Si O O Si O Si Si O Si Si O O O O O O O O O O O Si O O Si Si O O Hf Hf O O O Hf Hf O O O O Hf Hf O Hf O Hf Hf O O O O O O O Hf Hf O O O O O O O O O Hf Hf O O O Hf Hf O O Hf O Hf O O O O Hf O Hf Hf O Hf Hf O O O O O Hf O Hf O O O O O O O O La Lu La Lu O", "tags": "0000110011101101010100000011000010000101101100111010111101000110010010101112212211121221222121112122111121111221121212222122211122211222121212211111111111", "positions_angstrom": [[2.664, 7.051, 7.48], [5.564, 3.476, 7.951], [6.219, 0.589, 6.981], [2.446, 10.055, 8.891], [7.612, 5.309, 13.128], [5.275, 8.233, 11.675], [6.163, 3.412, 6.451], [1.375, 8.033, 5.447], [7.095, 9.659, 12.973], [6.555, 6.579, 9.977], [9.868, 8.323, 11.669], [8.824, 4.387, 7.269], [4.776, 5.609, 11.779], [4.114, 4.116, 11.811], [7.292, 1.156, 8.093], [0.528, 5.775, 11.307], [5.41, 6.345, 5.957], [3.98, 7.115, 9.809], [6.736, 7.254, 5.648], [0.258, 10.251, 10.127], [0.376, 8.959, 7.698], [8.032, 5.595, 7.949], [9.531, 3.603, 8.509], [0.558, 3.048, 8.531], [3.46, 4.846, 8.53], [6.916, 9.828, 6.247], [4.48, 3.225, 13.086], [8.233, 10.11, 10.279], [0.179, 8.973, 6.1], [4.008, 6.889, 5.263], [3.392, 2.081, 8.551], [5.607, 4.732, 5.633], [1.002, 4.226, 11.336], [7.649, 8.38, 6.439], [3.836, 6.4, 8.407], [9.908, 4.815, 6.128], [5.872, 1.86, 5.984], [9.588, 9.896, 11.207], [5.21, 6.528, 7.556], [1.168, 7.836, 9.86], [8.803, 2.944, 12.01], [7.77, 8.082, 8.049], [5.211, 6.884, 10.851], [9.197, 6.748, 9.8], [9.162, 8.438, 5.801], [3.307, 0.58, 7.929], [7.818, 6.779, 8.995], [8.408, 2.114, 10.673], [10.392, 3.405, 12.208], [0.934, 4.253, 6.023], [2.455, 4.22, 12.047], [4.21, 3.451, 8.815], [7.471, 0.998, 9.786], [8.354, 8.142, 14.602], [1.06, 9.281, 9.116], [7.158, 8.129, 13.476], [0.987, 2.714, 5.401], [4.481, 3.43, 10.409], [1.383, 4.032, 7.552], [1.86, 5.415, 5.389], [4.829, 0.07, 7.677], [1.142, 3.313, 10.002], [6.01, 1.012, 10.416], [2.594, 0.757, 6.474], [7.766, 3.491, 6.469], [9.664, 0.243, 12.555], [0.278, 0.039, 5.594], [2.464, 6.873, 5.86], [7.496, 6.83, 12.557], [0.528, 1.597, 7.783], [10.448, 7.159, 10.686], [1.073, 1.298, 6.253], [4.479, 6.6, 19.017], [10.071, 6.668, 18.984], [8.578, 6.591, 15.901], [2.1, 8.349, 22.219], [0.63, 8.352, 20.825], [9.604, 4.874, 16.661], [8.6, 8.36, 20.618], [2.102, 1.347, 22.218], [6.321, 9.486, 17.458], [1.178, 4.575, 14.955], [8.834, 5.276, 14.262], [0.954, 10.1, 22.639], [7.213, 0.64, 18.032], [2.101, 4.845, 22.216], [10.018, 3.098, 21.103], [1.744, 4.177, 18.111], [7.355, 4.85, 22.203], [3.399, 6.598, 22.588], [4.764, 6.599, 21.113], [9.779, 8.483, 18.095], [3.398, 10.098, 22.594], [4.356, 3.053, 18.889], [5.81, 7.766, 14.327], [4.056, -0.089, 13.576], [8.601, 1.349, 20.621], [9.019, 2.233, 16.331], [0.633, 4.848, 20.82], [4.762, 10.099, 21.115], [3.563, 4.878, 18.345], [4.764, 10.127, 18.888], [2.254, 6.797, 17.71], [9.942, 10.211, 19.065], [3.346, 8.353, 20.633], [3.06, 1.51, 16.643], [7.968, 8.278, 17.451], [0.819, 1.795, 15.019], [10.016, -0.198, 16.695], [5.876, 8.35, 20.819], [4.765, 3.098, 21.112], [-0.065, 4.766, 18.429], [9.82, 2.978, 18.968], [5.878, 1.347, 20.826], [10.357, 7.518, 16.402], [10.02, 6.599, 21.101], [4.248, 9.04, 14.914], [8.651, 6.602, 22.571], [6.208, 10.097, 22.637], [7.353, 8.35, 22.204], [8.604, 4.851, 20.618], [5.246, 5.964, 15.267], [0.954, 3.099, 22.639], [8.65, 10.102, 22.581], [3.35, 1.346, 20.632], [2.219, 9.198, 15.465], [9.92, 3.458, 15.025], [3.521, 7.024, 14.746], [7.356, 1.348, 22.208], [10.016, 10.102, 21.106], [3.398, 3.095, 22.588], [1.439, 0.245, 16.268], [9.013, 1.279, 18.142], [5.878, 4.85, 20.818], [6.209, 3.103, 22.634], [0.957, 6.596, 22.634], [4.592, 8.388, 16.967], [8.649, 3.101, 22.574], [3.321, 8.244, 18.481], [3.35, 4.845, 20.632], [3.562, 1.192, 18.537], [0.632, 1.35, 20.824], [6.21, 6.601, 22.632], [2.182, 10.097, 18.199], [6.01, 10.11, 15.691], [6.762, 6.146, 16.472], [6.294, 4.957, 13.984], [3.989, 4.756, 16.357], [8.592, 2.503, 13.597], [8.62, 0.272, 14.533], [1.695, 6.584, 15.652], [2.926, 3.012, 14.688], [5.327, 10.26, 11.908], [7.935, 4.328, 11.9]]}, "run_times": ["melt and quench of 2 cells with the learned potential PET-MAD, 64 runs (154 atoms): 2,233 to 4,545 s each on 4 vCPUs (AMD EPYC, Intel Xeon).", "r²SCAN relaxation, 128 runs (154 atoms): 103 to 852 s each on 16 vCPUs (AMD EPYC, Intel Xeon).", "HSE06 single point, 4 runs (154 atoms): 422 to 694 s each on 16 vCPUs (AMD EPYC)."]}